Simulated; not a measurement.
{"material": "CaSnO₃/Ca₀.₅Pb₀.₅ZrO₃ on CaSnO₃(001)", "family": "junctions of perovskite oxides", "design": {"substrate": "CaSnO3", "face": "001", "first": "CaSnO3", "second": "Ca0.5Pb0.5ZrO3"}, "junction": "CaSnO₃/Ca₀.₅Pb₀.₅ZrO₃ on CaSnO₃(001)", "structure": "perovskite", "substrate": "CaSnO₃", "face": "(001)", "method": {"program": "dft", "version": "0.2.0 for most permittivities and relaxations of superlattices", "settings": "PAW at 520 eV. Each layer is relaxed in r²SCAN as a strained bulk crystal. Its band edges are those of a dielectric-dependent hybrid, which is PBE0 with its share of exact exchange set once to the inverse of the layer's electronic permittivity in r²SCAN. r²SCAN adds the shifts from a finer k-mesh and from spin–orbit coupling. The potentials at the atoms of an r²SCAN superlattice line up the two layers, whose middles are held while the interfaces relax, and the barriers are the mean of its two interfaces'."}, "check_against_measurements": {"summary": "The barrier for holes was compared with five measured junctions (Schafranek et al., 2011; Treske et al., 2015; Baniecki et al., 2017; Kim et al., 2019; Hoffmann et al., 2026), which are too few for a verdict. Two of the five are photoemission values that their authors think 0.3 and 0.4 eV too small, and two more junctions were left out since laboratories disagree. Its mean error was 0.58 eV in a value, more than the measured values' mean size of 0.34 eV, and 0.43 eV in a change between two junctions, which beats predicting no change (0.73 eV) only through one of the five. Two barriers calculated as 1.1 eV were measured as 0.16 and 0.30 eV, and one calculated as −0.54 eV as 0.15 eV. HSE06, which hadn't been chosen beforehand, did better on the same five, with 0.37 eV in a value and 0.16 eV in a change. The barrier for electrons did worse than predicting no change, with a mean error of 1.2 eV on six junctions, whose values were derived from valence offsets and gaps, or from tunnelling fits that their authors call underestimates (Kim et al., 2017 and 2019; Cho et al., 2021). Alloys and the gaps are unchecked.", "properties": {"barrier for holes": {"bar": "missed, with too few cases, an error in a change of 0.43 eV, against a bar of 0.35 and 0.73 for predicting no change, and an error in a value of 0.58 eV, against a bar of 0.17", "least_change_taken_as_resolved": "0.75 eV"}}, "failed": {"barrier for electrons": "an error in a change of 0.83 eV, against a bar of 0.13 and 0.27 for predicting no change"}}, "warnings": "An alloy is one small ordered cell, the interfaces are undoped, and the atoms don't vibrate. Whether a layer could be grown, or would relax its strain, separate or take another structure, is untested. Each bulk layer keeps a centre of inversion, so a ferroelectric is calculated unpolarised. The superlattice's free planes can polarise. In five junctions with a titanate, barring their moves in the plane changed the r²SCAN line-up by up to 0.05 eV. Relaxed in the DFT code's r²SCAN, eleven alloys' lattice constants lay from 0.1% below to 0.8% above the interpolated ones, so an alloy's strains can be out by that much. Two B cations in equal amounts are in rock-salt order, whose gap may be far from a random alloy's. The layers share an AO plane at one interface and a BO₂ plane at the other, and the barriers are the mean of the two. Those planes leave no charge even where the cations' valences differ, so any electron gas is left out.", "definitions": "The barrier for electrons is the second layer's conduction edge less the first's, and that for holes is the first's valence edge less the second's. Of the four methods, the last is the result, and the only one that the check against measurements speaks of. The substrate only sets the lattice in the plane. Strain is positive under tension, against a lattice that in an alloy is interpolated linearly between calculated ones.", "barriers_from_the_first_layer_into_the_second_eV": {"r²SCAN": {"electrons": 1.141, "holes": -1.16}, "HSE06": {"electrons": 1.329, "holes": -1.521}, "dielectric-dependent hybrid": {"electrons": 1.158, "holes": -1.815}, "that hybrid with spin–orbit coupling": {"electrons": 1.129, "holes": -1.824}}, "calculated_alignment": "staggered (type II)", "layers": [{"material": "CaSnO₃", "is_an_ordered_model_of_an_alloy": false, "strains_along_the_cell_vectors_in_the_plane_percent": [0.0, 0.0], "principal_strains_in_the_plane_percent": [0.0, 0.0], "strain_along_the_growth_percent": -0.08, "mean_bonds_A": {"Sn–O": 2.063}, "mean_B_O_B_angles_degrees": {"in the plane": 147.4, "across the plane": 145.7}, "electronic_permittivity_r2scan": 3.93, "share_of_exact_exchange": 0.255, "orbitals_of_the_edges_r2scan": {"valence": {"O 2p": 0.989, "Ca 3p": 0.005}, "conduction": {"O 2s": 0.246, "O 2p": 0.224, "Sn 5s": 0.386, "Ca 3s": 0.007, "Ca 4s": 0.138}}, "gap_eV": {"r²SCAN": 3.287, "HSE06": 4.21, "dielectric-dependent hybrid": 4.982, "that hybrid with spin–orbit coupling": 4.986}, "structure_before_relaxing_A": {"symbols": ["O", "O", "O", "O", "O", "O", "O", "O", "O", "O", "O", "O", "Sn", "Sn", "Sn", "Sn", "Ca", "Ca", "Ca", "Ca"], "cell": [[5.593, 0.0, 0.0], [0.0, 5.593, 0.0], [0.0, 0.0, 7.909]], "positions": [[1.258425, 1.538075, -0.197742], [4.054925, 1.258425, 0.197742], [1.538075, 4.334575, -0.197742], [4.334575, 4.054925, 0.197742], [0.279625, 0.0, 1.97725], [2.516875, 2.7965, 1.97725], [1.258425, 1.538075, 4.152242], [4.054925, 1.258425, 3.756758], [1.538075, 4.334575, 4.152242], [4.334575, 4.054925, 3.756758], [-0.279625, 0.0, 5.93175], [3.076125, 2.7965, 5.93175], [0.0, 0.0, 0.0], [2.7965, 2.7965, 0.0], [0.0, 0.0, 3.9545], [2.7965, 2.7965, 3.9545], [2.7965, 0.0, 1.97725], [0.0, 2.7965, 1.97725], [2.7965, 0.0, 5.93175], [0.0, 2.7965, 5.93175]]}, "structure_after_relaxing_A": {"symbols": ["O", "O", "O", "O", "O", "O", "O", "O", "O", "O", "O", "O", "Sn", "Sn", "Sn", "Sn", "Ca", "Ca", "Ca", "Ca"], "cell": [[5.593, 0.0, 0.0], [0.0, 5.593, 0.0], [0.0, 0.0, 7.902447]], "positions": [[1.115917, 1.671458, 7.477641], [3.912417, 1.125042, 0.424807], [1.680583, 4.467958, 7.477641], [4.477083, 3.921542, 0.424807], [0.5728, 0.207609, 1.975612], [2.2237, 3.004109, 1.975612], [1.115917, 1.671458, 4.376031], [3.912417, 1.125042, 3.526417], [1.680583, 4.467958, 4.376031], [4.477083, 3.921542, 3.526417], [5.0202, -0.207609, 5.926836], [3.3693, 2.588891, 5.926836], [0.0, 0.0, 0.0], [2.7965, 2.7965, 0.0], [-0.0, 0.0, 3.951224], [2.7965, 2.7965, 3.951224], [2.860083, -0.270227, 1.975612], [-0.063583, 2.526273, 1.975612], [2.732917, 0.270227, 5.926836], [0.063583, 3.066727, 5.926836]]}}, {"material": "Ca₀.₅Pb₀.₅ZrO₃", "is_an_ordered_model_of_an_alloy": true, "strains_along_the_cell_vectors_in_the_plane_percent": [-2.87, -2.87], "principal_strains_in_the_plane_percent": [-2.87, -2.87], "strain_along_the_growth_percent": 2.67, "mean_bonds_A": {"Zr–O": 2.087}, "mean_B_O_B_angles_degrees": {"in the plane": 147.5, "across the plane": 155.2}, "electronic_permittivity_r2scan": 5.07, "share_of_exact_exchange": 0.197, "orbitals_of_the_edges_r2scan": {"valence": {"O 2p": 0.722, "Pb 6s": 0.265, "Pb 6p": 0.009}, "conduction": {"O 2p": 0.012, "Zr 4d": 0.967, "Pb 6p": 0.017}}, "gap_eV": {"r²SCAN": 3.268, "HSE06": 4.018, "dielectric-dependent hybrid": 4.325, "that hybrid with spin–orbit coupling": 4.29}, "structure_before_relaxing_A": {"symbols": ["O", "O", "O", "O", "O", "O", "O", "O", "O", "O", "O", "O", "Zr", "Zr", "Zr", "Zr", "Ca", "Pb", "Ca", "Pb"], "cell": [[5.593, 0.0, 0.0], [0.0, 5.593, 0.0], [0.0, 0.0, 8.287315]], "positions": [[1.258425, 1.538075, -0.207159], [4.054925, 1.258425, 0.207159], [1.538075, 4.334575, -0.207159], [4.334575, 4.054925, 0.207159], [0.279683, 0.0, 2.071829], [2.516817, 2.7965, 2.071829], [1.258425, 1.538075, 4.350816], [4.054925, 1.258425, 3.936499], [1.538075, 4.334575, 4.350816], [4.334575, 4.054925, 3.936499], [-0.279683, 0.0, 6.215487], [3.076183, 2.7965, 6.215487], [0.0, 0.0, 0.0], [2.7965, 2.7965, 0.0], [0.0, 0.0, 4.143658], [2.7965, 2.7965, 4.143658], [2.7965, 0.0, 2.071829], [0.0, 2.7965, 2.071829], [2.7965, 0.0, 6.215487], [0.0, 2.7965, 6.215487]]}, "structure_after_relaxing_A": {"symbols": ["O", "O", "O", "O", "O", "O", "O", "O", "O", "O", "O", "O", "Zr", "Zr", "Zr", "Zr", "Ca", "Pb", "Ca", "Pb"], "cell": [[5.593, 0.0, 0.0], [0.0, 5.593, 0.0], [0.0, 0.0, 8.361042]], "positions": [[1.089171, 1.706422, 8.083129], [3.838746, 1.046922, 0.392212], [1.754254, 4.546078, 7.968829], [4.503829, 3.886578, 0.277913], [0.47956, -0.021155, 2.09026], [2.428444, 3.039449, 2.09026], [1.089171, 1.706422, 4.458434], [3.838746, 1.046922, 3.788308], [1.754254, 4.546078, 4.572733], [4.503829, 3.886578, 3.902608], [5.11344, 0.021155, 6.270781], [3.164556, 2.553551, 6.270781], [0.0, 0.0, 0.0], [2.7965, 2.7965, 0.0], [0.0, 0.0, 4.180521], [2.7965, 2.7965, 4.180521], [2.807034, -0.191838, 2.09026], [-0.010104, 2.659933, 2.09026], [2.785966, 0.191838, 6.270781], [0.010104, 2.933067, 6.270781]]}}], "superlattice": {"thicknesses_A": {"Ca₀.₅Pb₀.₅ZrO₃": 23.0, "CaSnO₃": 25.7}, "atoms_held": [1, 3, 6, 8, 11, 14, 17, 20, 23, 26, 29, 31, 34, 36, 39, 42, 45, 48, 51, 53, 56, 59, 63, 66, 70, 73, 76, 79, 82, 85, 89, 92, 95, 98, 102, 105, 108, 111, 115, 118], "structure_before_relaxing_A": {"symbols": ["O", "O", "O", "O", "O", "O", "O", "O", "O", "O", "O", "O", "O", "O", "O", "O", "O", "O", "O", "O", "O", "O", "O", "O", "O", "O", "O", "O", "O", "O", "O", "O", "O", "Zr", "Zr", "Zr", "Zr", "Zr", "Zr", "Zr", "Zr", "Zr", "Zr", "Zr", "Ca", "Ca", "Ca", "Pb", "Pb", "Pb", "Ca", "Ca", "Pb", "Pb", "Pb", "O", "O", "O", "O", "O", "O", "O", "O", "O", "O", "O", "O", "O", "O", "O", "O", "O", "O", "O", "O", "O", "O", "O", "O", "O", "O", "O", "O", "O", "O", "O", "O", "O", "O", "O", "O", "O", "O", "O", "Sn", "Sn", "Sn", "Sn", "Sn", "Sn", "Sn", "Sn", "Sn", "Sn", "Sn", "Sn", "Sn", "Ca", "Ca", "Ca", "Ca", "Ca", "Ca", "Ca", "Ca", "Ca", "Ca", "Ca", "Ca", "Ca"], "cell": [[5.593, 0.0, 0.0], [0.0, 5.593, 0.0], [0.0, 0.0, 48.675818]], "positions": [[1.089171, 1.706422, 48.397906], [1.089171, 1.706422, 8.083129], [1.089171, 1.706422, 16.444171], [3.838746, 1.046922, 8.753254], [3.838746, 1.046922, 17.114296], [1.754254, 4.546078, 48.283606], [1.754254, 4.546078, 7.968829], [1.754254, 4.546078, 16.329871], [4.503829, 3.886578, 8.638955], [4.503829, 3.886578, 16.999997], [0.47956, 5.571845, 2.09026], [0.47956, 5.571845, 10.451302], [0.47956, 5.571845, 18.812344], [2.428444, 3.039449, 2.09026], [2.428444, 3.039449, 10.451302], [2.428444, 3.039449, 18.812344], [1.089171, 1.706422, 4.458434], [1.089171, 1.706422, 12.819476], [1.089171, 1.706422, 21.180518], [3.838746, 1.046922, 3.788308], [3.838746, 1.046922, 12.14935], [3.838746, 1.046922, 20.510392], [1.754254, 4.546078, 4.572733], [1.754254, 4.546078, 12.933775], [1.754254, 4.546078, 21.294817], [4.503829, 3.886578, 3.902608], [4.503829, 3.886578, 12.26365], [4.503829, 3.886578, 20.624692], [5.11344, 0.021155, 6.270781], [5.11344, 0.021155, 14.631823], [3.164556, 2.553551, 6.270781], [3.164556, 2.553551, 14.631823], [3.164556, 2.553551, 22.992865], [-0.0, -0.0, 0.0], [-0.0, -0.0, 8.361042], [-0.0, -0.0, 16.722084], [2.7965, 2.7965, 8.361042], [2.7965, 2.7965, 16.722084], [-0.0, -0.0, 4.180521], [-0.0, -0.0, 12.541563], [-0.0, -0.0, 20.902605], [2.7965, 2.7965, 4.180521], [2.7965, 2.7965, 12.541563], [2.7965, 2.7965, 20.902605], [2.807034, 5.401162, 2.09026], [2.807034, 5.401162, 10.451302], [2.807034, 5.401162, 18.812344], [5.582896, 2.659933, 2.09026], [5.582896, 2.659933, 10.451302], [5.582896, 2.659933, 18.812344], [2.785966, 0.191838, 6.270781], [2.785966, 0.191838, 14.631823], [0.010104, 2.933067, 6.270781], [0.010104, 2.933067, 14.631823], [0.010104, 2.933067, 22.992865], [1.115917, 1.671458, 24.543671], [1.115917, 1.671458, 32.446118], [1.115917, 1.671458, 40.348565], [3.912417, 1.125042, 25.393284], [3.912417, 1.125042, 33.295731], [3.912417, 1.125042, 41.198178], [3.912417, 1.125042, 0.424807], [1.680583, 4.467958, 24.543671], [1.680583, 4.467958, 32.446118], [1.680583, 4.467958, 40.348565], [4.477083, 3.921542, 25.393284], [4.477083, 3.921542, 33.295731], [4.477083, 3.921542, 41.198178], [4.477083, 3.921542, 0.424807], [0.5728, 0.207609, 26.944089], [0.5728, 0.207609, 34.846536], [0.5728, 0.207609, 42.748983], [2.2237, 3.004109, 26.944089], [2.2237, 3.004109, 34.846536], [2.2237, 3.004109, 42.748983], [1.115917, 1.671458, 29.344508], [1.115917, 1.671458, 37.246955], [1.115917, 1.671458, 45.149402], [3.912417, 1.125042, 28.494894], [3.912417, 1.125042, 36.397341], [3.912417, 1.125042, 44.299788], [1.680583, 4.467958, 29.344508], [1.680583, 4.467958, 37.246955], [1.680583, 4.467958, 45.149402], [4.477083, 3.921542, 28.494894], [4.477083, 3.921542, 36.397341], [4.477083, 3.921542, 44.299788], [5.0202, 5.385391, 22.992866], [5.0202, 5.385391, 30.895313], [5.0202, 5.385391, 38.79776], [5.0202, 5.385391, 46.700207], [3.3693, 2.588891, 30.895313], [3.3693, 2.588891, 38.79776], [3.3693, 2.588891, 46.700207], [-0.0, -0.0, 24.968477], [-0.0, -0.0, 32.870924], [-0.0, -0.0, 40.773371], [2.7965, 2.7965, 24.968477], [2.7965, 2.7965, 32.870924], [2.7965, 2.7965, 40.773371], [2.7965, 2.7965, -0.0], [-0.0, -0.0, 28.919701], [-0.0, -0.0, 36.822148], [-0.0, -0.0, 44.724595], [2.7965, 2.7965, 28.919701], [2.7965, 2.7965, 36.822148], [2.7965, 2.7965, 44.724595], [2.860083, 5.322773, 26.944089], [2.860083, 5.322773, 34.846536], [2.860083, 5.322773, 42.748983], [5.529417, 2.526273, 26.944089], [5.529417, 2.526273, 34.846536], [5.529417, 2.526273, 42.748983], [2.732917, 0.270227, 22.992866], [2.732917, 0.270227, 30.895313], [2.732917, 0.270227, 38.79776], [2.732917, 0.270227, 46.700207], [0.063583, 3.066727, 30.895313], [0.063583, 3.066727, 38.79776], [0.063583, 3.066727, 46.700207]]}, "structure_after_relaxing_A": {"symbols": ["O", "O", "O", "O", "O", "O", "O", "O", "O", "O", "O", "O", "O", "O", "O", "O", "O", "O", "O", "O", "O", "O", "O", "O", "O", "O", "O", "O", "O", "O", "O", "O", "O", "Zr", "Zr", "Zr", "Zr", "Zr", "Zr", "Zr", "Zr", "Zr", "Zr", "Zr", "Ca", "Ca", "Ca", "Pb", "Pb", "Pb", "Ca", "Ca", "Pb", "Pb", "Pb", "O", "O", "O", "O", "O", "O", "O", "O", "O", "O", "O", "O", "O", "O", "O", "O", "O", "O", "O", "O", "O", "O", "O", "O", "O", "O", "O", "O", "O", "O", "O", "O", "O", "O", "O", "O", "O", "O", "O", "Sn", "Sn", "Sn", "Sn", "Sn", "Sn", "Sn", "Sn", "Sn", "Sn", "Sn", "Sn", "Sn", "Ca", "Ca", "Ca", "Ca", "Ca", "Ca", "Ca", "Ca", "Ca", "Ca", "Ca", "Ca", "Ca"], "cell": [[5.593, 0.0, 0.0], [0.0, 5.593, 0.0], [0.0, 0.0, 48.675818]], "positions": [[1.120764, 1.692058, 48.279632], [1.089171, 1.706422, 8.083129], [1.092065, 1.704752, 16.431116], [3.838746, 1.046922, 8.753254], [3.840449, 1.047729, 17.112107], [1.658373, 4.455313, 48.306122], [1.754254, 4.546078, 7.968829], [1.752915, 4.543903, 16.323219], [4.503829, 3.886578, 8.638955], [4.502856, 3.889226, 16.995377], [0.494343, 5.583303, 2.102426], [0.47956, 5.571845, 10.451302], [0.487092, 5.581446, 18.801606], [2.407755, 3.011135, 2.085164], [2.428444, 3.039449, 10.451302], [2.421196, 3.037517, 18.799362], [1.089532, 1.703229, 4.478357], [1.089171, 1.706422, 12.819476], [1.099043, 1.706121, 21.170941], [3.837728, 1.040264, 3.797911], [3.838746, 1.046922, 12.14935], [3.844789, 1.063244, 20.512874], [1.753667, 4.538779, 4.564502], [1.754254, 4.546078, 12.933775], [1.75552, 4.558693, 21.259151], [4.4958, 3.892299, 3.882707], [4.503829, 3.886578, 12.26365], [4.488335, 3.912937, 20.557484], [5.113151, 0.017623, 6.272551], [5.11344, 0.021155, 14.631823], [3.164453, 2.556071, 6.26662], [3.164556, 2.553551, 14.631823], [3.178711, 2.597198, 22.961387], [-0.015502, 0.037092, 0.039282], [0.0, 0.0, 8.361042], [0.002147, 0.001363, 16.716239], [2.7965, 2.7965, 8.361042], [2.796912, 2.796643, 16.716341], [0.004146, 0.00349, 4.184736], [0.0, 0.0, 12.541563], [-0.000228, 0.002549, 20.880374], [2.792789, 2.785374, 4.172493], [2.7965, 2.7965, 12.541563], [2.799659, 2.815517, 20.882492], [2.821751, 5.374413, 2.098927], [2.807034, 5.401162, 10.451302], [2.814639, 5.402441, 18.813541], [5.562092, 2.695106, 2.083028], [5.582896, 2.659933, 10.451302], [5.582327, 2.66163, 18.794607], [2.785675, 0.190355, 6.265212], [2.785966, 0.191838, 14.631823], [0.008951, 2.933714, 6.274804], [0.010104, 2.933067, 14.631823], [0.038363, 2.918985, 22.974257], [1.167945, 1.631326, 24.640595], [1.115917, 1.671458, 32.446118], [1.115814, 1.67172, 40.349745], [3.958272, 1.153185, 25.40794], [3.912417, 1.125042, 33.295731], [3.912721, 1.12388, 41.196559], [3.813773, 1.081191, 0.414434], [1.741456, 4.508208, 24.593623], [1.680583, 4.467958, 32.446118], [1.681, 4.467332, 40.348005], [4.474176, 3.934124, 25.414505], [4.477083, 3.921542, 33.295731], [4.477461, 3.921707, 41.199758], [4.429855, 3.935072, 0.351144], [0.568456, 0.186233, 26.962721], [0.5728, 0.207609, 34.846536], [0.577817, 0.205671, 42.748741], [2.229805, 3.007291, 26.960761], [2.2237, 3.004109, 34.846536], [2.224083, 3.006406, 42.752656], [1.112908, 1.671413, 29.343918], [1.115917, 1.671458, 37.246955], [1.120146, 1.669587, 45.155641], [3.911856, 1.122344, 28.503974], [3.912417, 1.125042, 36.397341], [3.916538, 1.125967, 44.289033], [1.679985, 4.464233, 29.361224], [1.680583, 4.467958, 37.246955], [1.680772, 4.462833, 45.168746], [4.480145, 3.914124, 28.508992], [4.477083, 3.921542, 36.397341], [4.482633, 3.915319, 44.306305], [5.096808, 5.603725, 22.967519], [5.016738, 5.383806, 30.901118], [5.0202, 5.385391, 38.79776], [5.049755, 5.417725, 46.694217], [3.371823, 2.585034, 30.901305], [3.3693, 2.588891, 38.79776], [3.370107, 2.584299, 46.706339], [0.012814, -0.022761, 24.981808], [0.0, 0.0, 32.870924], [0.000942, -0.00047, 40.773205], [2.808207, 2.796285, 24.996149], [2.7965, 2.7965, 32.870924], [2.796611, 2.796091, 40.775485], [2.785329, 2.802556, 0.018816], [-0.000965, -0.006899, 28.931254], [0.0, 0.0, 36.822148], [0.002014, 0.001379, 44.721053], [2.798475, 2.797324, 28.931855], [2.7965, 2.7965, 36.822148], [2.799551, 2.791405, 44.730524], [2.858226, 5.33643, 26.942338], [2.860083, 5.322773, 34.846536], [2.863804, 5.321162, 42.748649], [5.535988, 2.509794, 26.972375], [5.529417, 2.526273, 34.846536], [5.529726, 2.525628, 42.7499], [2.75971, 0.233957, 22.952576], [2.733452, 0.269919, 30.901339], [2.732917, 0.270227, 38.79776], [2.744874, 0.256149, 46.726722], [0.064183, 3.06551, 30.899601], [0.063583, 3.066727, 38.79776], [0.060535, 3.080979, 46.684851]]}}, "run_times": ["r²SCAN relaxation of a strained layer in the DFT code, 4 runs (20 atoms): 44 to 64 s each on 16 vCPUs (AMD EPYC, Intel Xeon).", "r²SCAN bands and permittivity of a strained layer in the DFT code, 2 runs (20 atoms): 80 to 251 s each on 16 vCPUs (AMD EPYC, Intel Xeon).", "r²SCAN, HSE06, dielectric-dependent hybrid and spin–orbit levels of a strained layer in the DFT code, 2 runs (20 atoms): 88 to 144 s each on 16 vCPUs (AMD EPYC).", "r²SCAN relaxation of the superlattice (120 atoms): 373 s on 16 vCPUs (AMD EPYC)."]}